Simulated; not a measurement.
{"formula": "Mg3Pt2", "space_group": "P-3m1", "property": "relaxed structure and formation energy", "method": {"name": "r²SCAN", "program": "our DFT code", "known_error": "On alloys and other crystals with few anions or none in our tests, it missed measured formation enthalpies by 0.05 eV per atom and volumes by 1.5% on average. Its competing phases and elements may have used any of our builds. Put on one zero, their energies agreed within 0.13 meV per atom in nine of ten, but about one magnetic run in fifty ended in another state."}, "notes": ["A learned potential took the relaxation's first steps, and DFT finished it. No distortion of lower symmetry was looked for, except any that an order of spins or orbitals brings, so the crystal may be unstable against one.", "The values with spin–orbit coupling rest on a further run, with no atom moved. All the others leave it out. In our tests on six compounds, our DFT code and VASP differed by 0.01 eV per atom on average in the coupling's effect on the formation energy.", "The hull is built from a list of measured and predicted phases of these elements, in the same method. Most of those were relaxed by a learned potential and then loosely by DFT, which in a few left the potential's cell as it was.", "In our tests the cohesive energies of 22 transition metals missed by 0.4 eV per atom on average, and a compound carries its elements' errors in proportion.", "The states at the Fermi level are averaged over about 0.1 eV.", "A label such as Mg1 counts that element's sites, in the structure's order.", "The formation energy is relative to hcp Mg and fcc Pt."], "values": {"formation_energy_eV_per_atom": -0.749, "energy_above_hull_meV_per_atom": 71, "cohesive_energy_eV_per_atom": 4.05, "band_gap_eV": 0.0, "states_at_fermi_level_per_eV_per_atom": 0.37, "unenhanced_sommerfeld_coefficient_mJ_per_K2_per_mol_of_atoms": 0.86, "density_g_per_cm3": 8.38, "volume_Å3_per_atom": 18.35, "magnetic_order": "none", "formation_energy_with_spin_orbit_eV_per_atom": -0.712, "band_gap_with_spin_orbit_eV": 0.0, "states_at_fermi_level_with_spin_orbit_per_eV_per_atom": 0.4, "dimensions_of_bonding": 3, "is_polar": false, "nearest_neighbours_Å": {"Mg–Pt": 2.68}, "neighbours": {"Mg1": "6 Pt at 2.69 Å and 6 Mg at 3.18 Å", "Mg2": "5 Pt (1 at 2.68, 1 at 2.71 and 3 at 2.77 Å) and 6 Mg (3 at 3.03 and 3 at 3.18 Å)", "Pt": "8 Mg at 2.68 to 2.77 Å and 3 Pt at 3.04 Å"}, "lowest_mixture_of_other_formulas": [{"formula": "Mg2Pt", "space_group": "I4/mcm", "share_of_atoms": 0.6, "formation_energy_eV_per_atom": -0.739, "structure_is_from": "the Materials Project"}, {"formula": "MgPt", "space_group": "P4/mmm", "share_of_atoms": 0.4, "formation_energy_eV_per_atom": -0.912, "structure_is_by_analogy": true}], "energy_above_that_mixture_meV_per_atom": 59}, "structure": {"cell": {"a": 4.438, "c": 5.381}, "sites": [["Mg", "1a", 0, 0, 0], ["Mg", "2d", "1/3", "2/3", 0.3504], ["Pt", "2d", "1/3", "2/3", 0.8476]], "relaxed_in": "r²SCAN", "before_relaxation": {"source": "a calculated one from the Alexandria database", "space_group": "P-3m1", "cell": {"a": 4.472, "c": 5.424}, "sites": [["Mg", "1a", 0, 0, 0], ["Mg", "2d", "1/3", "2/3", 0.3501], ["Pt", "2d", "1/3", "2/3", 0.8462]]}}, "notes_on_the_results": {"notes": ["The crystal lies 71 meV per atom above another structure of this formula, one from our own calculations in space group C2/c. That structure has a formation energy of −0.820 eV per atom and 17.3 Å³ per atom, and is listed with 10 atoms in its primitive cell. On its own mesh of k-points, that structure's gap is zero in r²SCAN.", "No lower state came from starting with parallel spins."]}, "run_times": {"relaxation_and_ground_state": ["The learned potential PET-MAD, first guess at the structure, which DFT may not use (5 atoms): 17 s on 4 vCPUs (AMD EPYC).", "Our DFT code, r²SCAN single point, 5 runs (5 atoms): from 7 s (448 k-points, light settings) to 13 s (972 k-points) on 4 vCPUs (Intel Xeon), summing to 46 s.", "Our DFT code, r²SCAN relaxation (5 atoms, 525 k-points, 5 steps): 14 s on 4 vCPUs (Intel Xeon).", "Our DFT code, r²SCAN relaxation (5 atoms, 972 k-points, 6 steps): 8 s on 16 vCPUs (Intel Xeon).", "Our DFT code, r²SCAN single point with band energies (5 atoms, 486 k-points, bands at 231 k-points): 15 s on 4 vCPUs (Intel Xeon).", "Our DFT code, r²SCAN single point with density of states (5 atoms, 243 k-points, 1,944-point k-mesh for the density of states): 10 s on 4 vCPUs (Intel Xeon).", "Our DFT code, r²SCAN+SOC single point with density of states (5 atoms, 243 k-points, 1,944-point k-mesh for the density of states): 14 s on 16 vCPUs (Intel Xeon).", "Together these used 13 vCPU-minutes."]}}